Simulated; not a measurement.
{"formula": "K2Ag2TiS4", "space_group": "P4_2/mcm", "property": "refractive index and optical absorption", "method": {"name": "r²SCAN+rVV10 by independent particles, moved to HSE06's gap, without excitons, local fields, phonons or spin–orbit coupling", "program": "dft", "known_error": "In our tests on 54 crystals with direct gaps over 1.2 eV, it missed the refractive index measured below the gap by 3% on average, while Abbe numbers were about a quarter too high, and absorption near the edge was often only half the measured."}, "notes": ["The onsets share the error of HSE06's gap. In our tests on nine compounds of Cu with an early transition metal, HSE06 was usually too wide, by 0.3 eV on average, and in two such oxides of Ag it was within 0.25.", "The remaining notes are on the crystal's structure and ground state.", "r²SCAN+rVV10 puts Cu's and Ag's filled d levels too high, so such a compound's gap is typically 0.6 to 1.1 eV too narrow, and can close."], "values": {"refractive_index_at_long_wavelengths": 2.24, "electronic_permittivity": 5.02, "refractive_index_at_589_nm": 2.39, "refractive_index_at_589_nm_by_polarisation": {"across c": 2.41, "along c": 2.36}, "birefringence_at_long_wavelengths": 0.046, "birefringence_at_589_nm": 0.042, "abbe_number": null, "onset_of_direct_absorption_at_1_per_μm_eV": 2.79, "onset_above_band_gap_eV": 0.49, "onset_of_direct_absorption_at_10_per_μm_eV": 3.46, "direct_absorption_at_589_nm_per_μm": 0, "efficiency_of_an_ideal_solar_cell_0.5_μm_thick_by_direct_absorption_percent": 5.8}, "structure": {"cell": {"a": 5.862, "c": 12.872}, "sites": [["K", "4i", 0.2617, 0.2617, 0], ["Ag", "4e", 0, 0.5, 0.25], ["Ti", "2b", 0, 0, 0.25], ["S", "8o", 0.2183, 0.2183, 0.3599]], "relaxed_in": "r²SCAN+rVV10", "starting_structure": "a calculated one from the Open Quantum Materials Database"}, "ground_state": {"method": "r²SCAN+rVV10", "program": "dft", "energy_above_hull_meV_per_atom": 0, "magnetic_order": "none"}, "notes_on_the_results": {"notes": ["Every transition is moved up by 0.77 eV, which makes the least direct gap 2.69 eV, as in HSE06. The band gap in HSE06 is 2.30 eV, and without phonons nothing is absorbed between the two.", "The transition across r²SCAN+rVV10's least direct gap, at M, is weak: its Kane energy 2|p|²/m is 0.39 eV, as a mean over polarisations (0.00 across c and 1.2 along c). That is summed over the 2 transitions within about 0.03 eV of the lowest. The first transition at that point whose mean Kane energy is 1 eV or more lies 0.84 eV higher.", "Some polarisation reaches 1 per μm at 2.72 eV, and at 3.16 eV all of them do, a spread of 0.44 eV. By axis, it is first reached at 3.16 eV across c and 2.72 eV along c.", "Up to 10 eV, the mean ε₂, smoothed by 0.1 eV, has peaks of 5.4 at 3.9 eV, 6.7 at 5.3 eV and 5.0 at 8.4 eV.", "The mean index rises by 0.1510 from 656 to 486 nm, for an Abbe number of 9.2, which doesn't count, since the crystal absorbs at or near those wavelengths.", "Sunlight (AM1.5G) offers 8.9 mA/cm² above the band gap of 2.30 eV, of which a film 500 nm thick on a mirror, with no reflection at its front, absorbs 3.2 by direct transitions. With only the radiative loss of a perfect absorber with that gap, a film's efficiency would be 5.8%. With so indirect a gap a real film also absorbs with a phonon's help, as silicon does, and could be far more efficient."]}, "run_times": {"this_property": ["HSE06 single point (18 atoms, 32 k-points): 39 s on 16 vCPUs (Intel Xeon).", "r²SCAN+rVV10 single point with independent-particle optics (18 atoms, 75 k-points, 183 bands, k·p interpolation between the k-points): 2.7 min on 4 vCPUs (Intel Xeon).", "r²SCAN+rVV10 single point with independent-particle optics (18 atoms, 75 k-points, 1 k-point for the optics, 42 empty bands): 65 s on 4 vCPUs (Intel Xeon).", "Together these used 25 vCPU-minutes."]}}